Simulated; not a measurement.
{"formula": "RbNaV2O6", "space_group": "C2/c", "property": "relaxed structure and formation energy", "method": {"name": "r²SCAN", "program": "dft", "known_error": "On oxides and halides in our tests, it missed measured formation enthalpies by 0.07 eV per atom and volumes by 1% on average. Its competing phases and elements may have used any of our builds. Put on one zero, their energies agreed within 0.13 meV per atom in nine of ten, but about one magnetic run in fifty ended in another state."}, "notes": ["A learned potential took the relaxation's first steps, and DFT finished it. No distortion of lower symmetry was looked for, except any that an order of spins or orbitals brings, so the crystal may be unstable against one.", "The hull is built from a list of measured and predicted phases of these elements, in the same method. Most of those were relaxed by a learned potential and then loosely by DFT, which in a few left the potential's cell as it was.", "In our tests the cohesive energies of 22 transition metals missed by 0.4 eV per atom on average, and a compound carries its elements' errors in proportion.", "A label such as O1 counts that element's sites, in the structure's order.", "The formation energy is relative to bcc Rb, bcc Na, bcc V and O₂ molecules.", "Our list of phases has no other structure of this formula, so none was compared.", "In a chromate or an alkali metal's vanadate, the gap in r²SCAN can be too wide, as four were by 15 to 23% in our tests."], "structure": {"cell": {"a": 10.62, "b": 10.361, "c": 5.821, "beta": 103.24}, "sites": [["Rb", "4e", 0, 0.1979, 0.25], ["Na", "4e", 0, 0.5968, 0.25], ["V", "8f", 0.2158, 0.0825, 0.793], ["O", "8f", 0.1251, 0.421, 0.1419], ["O", "8f", 0.1557, 0.0118, 0.0302], ["O", "8f", 0.1605, 0.2297, 0.7376]], "relaxed_in": "r²SCAN", "before_relaxation": {"source": "a guess, made by putting other elements into another crystal's structure, and relaxing or resizing it with learned potentials", "space_group": "C2/c", "cell": {"a": 10.632, "b": 10.375, "c": 5.808, "beta": 103.77}, "sites": [["Rb", "4e", 0, 0.198, 0.25], ["Na", "4e", 0, 0.5963, 0.25], ["V", "8f", 0.2154, 0.0828, 0.7958], ["O", "8f", 0.1242, 0.4218, 0.1395], ["O", "8f", 0.1545, 0.0132, 0.0334], ["O", "8f", 0.1598, 0.231, 0.7368]]}}, "values": {"formation_energy_eV_per_atom": -2.527, "energy_above_hull_meV_per_atom": 0, "cohesive_energy_eV_per_atom": 5.35, "band_gap_eV": 3.62, "gap_is_direct": false, "least_direct_gap_eV": 3.63, "density_g_per_cm3": 3.26, "volume_Å3_per_atom": 15.59, "magnetic_order": "none", "dimensions_of_bonding": 3, "is_polar": false, "nearest_neighbours_Å": {"V–O": 1.64, "Na–O": 2.37, "Rb–O": 2.81}, "neighbours": {"Rb": "8 O (2 at 2.81, 4 at 2.98 and 2 at 3.01 Å) [4 more O at 3.67 to 3.77 Å]", "Na": "6 O (2 at 2.37, 2 at 2.42 and 2 at 2.49 Å) [NaO₆ octahedron, angles 81 to 105°]", "V": "4 O (2 at 1.64 and 2 at 1.80 Å) [VO₄ tetrahedron, uneven bonds]", "O1": "1 V at 1.64 Å, 2 Na at 2.37 and 2.42 Å and 1 Rb at 2.81 Å", "O2": "2 V at 1.80 Å (139° apart) and 2 Rb at 2.98 and 3.01 Å", "O3": "1 V at 1.64 Å, 1 Na at 2.49 Å and 1 Rb at 2.98 Å"}, "shortest_distances_of_other_pairs_Å": {"V–V": 3.38, "Na–Na": 3.53, "Na–V": 3.54, "Rb–Na": 3.6, "Rb–V": 3.65}, "lowest_mixture_of_other_formulas": [{"formula": "NaVO3", "space_group": "C2/c", "share_of_atoms": 0.5, "formation_energy_eV_per_atom": -2.502, "structure_is_from": "the Materials Project"}, {"formula": "RbVO3", "space_group": "Pbcm", "share_of_atoms": 0.5, "formation_energy_eV_per_atom": -2.543, "structure_is_from": "the Materials Project"}], "energy_above_that_mixture_meV_per_atom": -5}, "notes_on_the_results": {"notes": ["Through its 6 O, Na shares edges with 2 Na, and corners with 6 V. Through its 4 O, V shares corners with 3 Na and 2 V (V–O–V 139°). That count leaves out Rb.", "The relaxed crystal is itself among the listed phases, one built by analogy with a form of NaLiV₂O₆.", "No moments survive from a start with parallel spins.", "The band gap is indirect, from a point near k = (1.04, 0, −0.3) to a point near k = (0.67, 0, −0.32). At their nearest, the two edges' k-points lie 0.23 Å⁻¹ apart. The least direct gap lies at a point near k = (1, 0, −0.33). Here k is in the reciprocal axes of the conventional cell."]}, "run_times": {"relaxation_and_ground_state": ["The learned potential PET-OMat, first guess at the structure, which DFT may not use (20 atoms): 10 s on 4 vCPUs (Intel Xeon).", "r²SCAN single point (20 atoms, 30 k-points, spin-polarised): 29 s on 4 vCPUs (Intel Xeon).", "r²SCAN single point (20 atoms, 144 k-points): 24 s on 16 vCPUs (Intel Xeon).", "r²SCAN relaxation (20 atoms, 30 k-points, 7 steps): 8 s on 16 vCPUs (AMD EPYC).", "r²SCAN single point with band energies, 2 runs (20 atoms, 30 k-points): 8 s (bands at 50 k-points) and 9 s (bands at 92 k-points) on 16 vCPUs (AMD EPYC).", "r²SCAN single point with band energies (20 atoms, 30 k-points, bands at 17 k-points): 18 s on 4 vCPUs (Intel Xeon).", "Together these used 17 vCPU-minutes."]}}